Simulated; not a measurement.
{"formula": "FrRbAg2Po2", "space_group": "P-3m1", "property": "spin–orbit splittings at the band edges", "method": {"name": "r²SCAN with spin–orbit coupling", "program": "dft", "known_error": "In our tests on 11 semiconductors with no atom heavier than tellurium, r²SCAN's split-off energies were typically 5% under the measured ones (in Carrier and Wei, arXiv:cond-mat/0403409), while its gaps are usually too narrow, and its spin splittings have had only one test against measurement (Sakano et al., arXiv:1205.3005)."}, "notes": ["The bands, and so the gap, were made self-consistent with spin–orbit coupling, with no atom moved.", "The remaining notes are on the crystal's structure and ground state.", "Nearly all the compounds of Fr and Po from which the hull is built are copies of like elements' compounds, so a missing competing phase is likelier than usual.", "Without spin–orbit coupling, the gap in r²SCAN+rVV10 of a compound of Pb, Bi or Po can be far wider than the real one, as it is in PbTe and Bi₂Te₃."], "values": {"r²SCAN_gap_without_the_coupling_eV": 0.12, "r²SCAN_gap_with_the_coupling_eV": 0.0}, "structure": {"cell": {"a": 4.947, "c": 10.747}, "sites": [["Fr", "1a", 0, 0, 0], ["Rb", "1b", 0, 0, 0.5], ["Ag", "2d", "1/3", "2/3", 0.2669], ["Po", "2d", "1/3", "2/3", 0.7347]], "relaxed_in": "r²SCAN+rVV10", "starting_structure": "a guess, made by putting other elements into another crystal's structure, with its cell estimated from like compounds, by learned potentials and a fit to DFT's volumes"}, "ground_state": {"method": "r²SCAN+rVV10", "program": "dft", "energy_above_hull_meV_per_atom": 7, "magnetic_order": "none"}, "notes_on_the_results": {"notes": ["With the coupling any gap is under 0.05 eV in this functional, so there are no band edges to tell of."]}, "run_times": {"this_property": ["r²SCAN single point, 2 runs (6 atoms): 13 s (75 k-points) and 21 s (243 k-points) on 4 vCPUs (Intel Xeon).", "r²SCAN single point with band energies, 3 runs (6 atoms, 144 k-points): from 17 s (bands at 4 k-points) to 41 s (bands at 99 k-points) on 4 vCPUs (Intel Xeon), summing to 75 s.", "r²SCAN+SOC single point with band energies (6 atoms, 72 k-points, with a search for the band edges over many further k-points): 67 s on 16 vCPUs (AMD EPYC).", "Together these used 25 vCPU-minutes."]}}